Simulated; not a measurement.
{"formula": "Fr3PdH5", "space_group": "P4/mbm", "property": "band gap under pressure", "method": {"name": "r²SCAN, from cells of slightly less and more volume with the shape and atoms relaxed, at 0 K", "program": "dft", "known_error": "In our tests of r²SCAN on nine mostly stiff crystals without moments, the gap's dE/d ln V was on average 1.0 eV from the measured one and its dE/dP 7 meV per GPa, though a soft crystal's error per GPa can be many times that."}, "notes": ["The slopes leave out spin–orbit coupling, which can change them.", "The remaining notes are on the crystal's structure and ground state.", "Nearly all the compounds of Fr from which the hull is built are copies of like elements' compounds, so a missing competing phase is likelier than usual.", "The gap in r²SCAN is typically 20 to 30% too narrow, by our tests."], "structure": {"cell": {"a": 8.328, "c": 6.413}, "sites": [["Fr", "2a", 0, 0, 0], ["Fr", "4h", 0.1839, 0.6839, 0.5], ["Pd", "2d", 0, 0.5, 0], ["H", "2b", 0, 0, 0.5], ["H", "8k", 0.3997, 0.8997, 0.1797]], "relaxed_in": "r²SCAN", "starting_structure": "a guess, made by putting other elements into another crystal's structure, with its cell estimated from like compounds, by learned potentials and a fit to DFT's volumes"}, "values": {"gap_slope_with_pressure_meV_per_GPa": -155, "gap_slope_with_log_volume_eV": 2.03, "least_direct_gap_slope_with_log_volume_eV": 1.77, "hydrostatic_bulk_modulus_GPa": 13.1}, "ground_state": {"method": "r²SCAN", "program": "dft", "energy_above_hull_meV_per_atom": 0, "band_gap_eV": 2.28, "band_gap_with_spin_orbit_eV": 2.26, "magnetic_order": "none"}, "notes_on_the_results": {"notes": ["With 2% less and more volume (steps of 0.02 in ln V), and the shape and atoms relaxed, the pressure changes by +0.27 and −0.25 GPa, which is a bulk modulus of 13.1 GPa. Each 1% of volume changes a by 0.38% and c by 0.24%.", "The r²SCAN gap changes by −41 meV when squeezed and by +40 meV when stretched, so dE/d ln V is 2.03 eV and dE/dP is −155.1 meV per GPa.", "The least direct gap changes by −36 meV when squeezed and by +35 meV when stretched, so its dE/d ln V is 1.77 eV and its dE/dP is −135.6 meV per GPa."]}, "run_times": {"this_property": ["r²SCAN relaxation in a fixed cell, 5 runs (18 atoms, 96 k-points): from 14 s to 24 s (both of those: 1 step) on 16 vCPUs, summing to 95 s.", "r²SCAN single point with band energies, 3 runs (18 atoms, 24 k-points, bands at 31 k-points): 8 to 11 s each on 16 vCPUs, summing to 29 s.", "Together these used 33 vCPU-minutes."]}}